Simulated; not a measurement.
{"formula": "Ce2Y3PuS6", "space_group": "C2/m", "property": "band gap", "method": {"name": "HSE06, without phonons or spin–orbit coupling", "program": "dft", "known_error": "In our tests HSE06 left no gap in two magnets that are measured to have one of about 1 eV or more."}, "notes": ["The calculation keeps the crystal's symmetry, so it could miss a gap that needs orbitals or charges to order, or atoms to pair.", "The remaining notes are on the crystal's structure and ground state.", "r²SCAN leaves the 4f electron of trivalent Ce at the Fermi level, which can make an insulator a metal. A partly filled 4f shell has several states in r²SCAN, and a calculation can end in one that is up to 0.1 eV per atom above the lowest.", "A partly filled 5f shell has several states in r²SCAN, and a calculation can end in one that is up to 0.1 eV per atom above the lowest, with another gap and another ranking of the magnetic orders. In our tests, r²SCAN's volumes for metals with moments on plutonium ran from 6% too small to 10% too large.", "The ground state's moments on plutonium are the spins alone, without the orbital moments that spin–orbit coupling brings. The real moments on plutonium, and their order, may be quite different, and in many such metals they vanish.", "DFT can miss strong correlation in the 5f bands of plutonium, so the real states at the Fermi level may be quite different.", "r²SCAN can give a metal moments that are too large, or that the real one lacks, and can choose the wrong order."], "caution": "Some of these results are doubtful; see the notes after them.", "structure": {"cell": {"a": 17.448, "b": 3.952, "c": 8.036, "beta": 104.3}, "sites": [["Ce", "4i", 0.3344, 0, 0.1683], ["Y", "2a", 0, 0, 0], ["Y", "4i", 0.3331, 0, 0.6664], ["Pu", "2c", 0, 0, 0.5], ["S", "4i", 0.1634, 0, 0.0919], ["S", "4i", 0.1684, 0, 0.5729], ["S", "4i", 0.4958, 0, 0.7541]], "relaxed_in": "r²SCAN", "starting_structure": "a calculated one from the Alexandria database"}, "values": {"band_gap_eV": 0.0}, "ground_state": {"method": "r²SCAN", "program": "dft", "energy_above_hull_meV_per_atom": 3, "band_gap_eV": 0.0, "band_gap_with_spin_orbit_eV": 0.0, "magnetic_order": "ferromagnetic"}, "notes_on_the_results": {"notes": ["Neither spin has a gap at the Fermi level in HSE06.", "HSE06's state is the lower of two that were found with the d or f orbitals filled differently, by 3 meV per atom."]}, "run_times": {"this_property": ["HSE06 single point with band energies (12 atoms, 80 k-points, bands at 12 k-points, spin-polarised): 93 min on 16 vCPUs (Intel Xeon).", "HSE06 single point with band energies (12 atoms, 80 k-points, bands at 12 k-points, spin-polarised): 34 min on 32 vCPUs (AMD EPYC).", "PBEsol+U single point, 3 runs (12 atoms, 10 k-points, spin-polarised): 39 s to 2.3 min each on 4 vCPUs (AMD EPYC), summing to 4.1 min.", "PBEsol+U search for the lowest filling of the orbitals (12 atoms, 10 k-points, spin-polarised, light settings): 31 s on 4 vCPUs (AMD EPYC).", "HSE06 single point with band energies, with its SCF unconverged, 4 runs (12 atoms, 80 k-points, bands at 12 k-points, spin-polarised): 2.2 to 3.8 min each on 32 vCPUs, summing to 13 min.", "Together these used 50 vCPU-hours."]}}